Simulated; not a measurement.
{"formula": "CrNi3Pd12", "space_group": "P4/mmm", "property": "magnetocrystalline anisotropy and orbital moments", "method": {"name": "r²SCAN with spin–orbit coupling, in the projected form, by second variation, summed by tetrahedra", "program": "dft", "known_error": "On 20 ferromagnetic metals in our tests, given their measured structures and orders, it had the measured easy direction for 16 and the anisotropy constant within a factor of two for 10, but another order can reverse its sign. r²SCAN has no unique form for spins that can tilt. On 60 random magnets with small cells, in the DFT code but with smearing, older PAW data and coarser k-meshes, the spin–orbit part in its multicollinear form, which we trust less, differed from the projected form's by a median of 21%, and had the other sign for 6. In the projected form, second variation came within 10% of self-consistent runs for 56 of the 58 of those that had both."}, "notes": ["The anisotropy is for 0 K, and includes the dipolar energy. We haven't tested the orbital moments against measurements.", "The remaining notes are on the crystal's structure and ground state.", "r²SCAN puts the magnetic metals Cr, Fe and Co too low in energy beside many of their compounds, so one that has been made can seem unstable, most of all where that element is among its competing phases.", "r²SCAN can give a metal moments that are too large, or that the real one lacks, and can choose the wrong order."], "values": {"anisotropy_constant_MJ_per_m3": -0.23, "anisotropy_energy_meV_per_magnetic_atom": -0.081, "easy_plane_at_right_angles_to": "c", "direction_is_clear_of_the_k_point_error": true, "spin_magnetisation_T": 0.15, "orbital_moments_μB": {"spins along c": {"Cr": 0.027, "Ni1": 0.093, "Ni2": 0.084, "Pd1": 0.037, "Pd2": 0.044, "Pd3": 0.039, "Pd4": 0.036, "Pd5": 0.042}, "spins along a": {"Cr": 0.03, "Ni1": 0.089, "Ni2": 0.089, "Pd1": 0.033, "Pd2": 0.043, "Pd3": 0.04, "Pd4": 0.037, "Pd5": 0.042}}}, "structure": {"cell": {"a": 3.84, "c": 15.401}, "sites": [["Cr", "1a", 0, 0, 0], ["Ni", "1b", 0, 0, 0.5], ["Ni", "2g", 0, 0, 0.2529], ["Pd", "1c", 0.5, 0.5, 0], ["Pd", "1d", 0.5, 0.5, 0.5], ["Pd", "2h", 0.5, 0.5, 0.2525], ["Pd", "4i", 0, 0.5, 0.1285], ["Pd", "4i", 0, 0.5, 0.3763]], "relaxed_in": "r²SCAN", "starting_structure": "a calculated one from the Alexandria database"}, "ground_state": {"method": "r²SCAN", "program": "dft", "energy_above_hull_meV_per_atom": 48, "magnetic_order": "ferrimagnetic"}, "notes_on_the_results": {"notes": ["In the calculated order, spins are parallel out to 3.84 Å, and opposed in all of the Cr–Ni2 pairs at 3.90 Å and in none of the Ni1–Ni2 pairs at 5.41 Å. An element's sites are numbered as they come in the structure. The real crystal's pattern can be another.", "Spin–orbit coupling is added to the collinear state by second variation. In r²SCAN the spin moments within atomic spheres are Cr −3.32, Ni1 1.05, Ni2 1.08, Pd1 0.14, Pd2 0.40, Pd3 0.34, Pd4 0.25, Pd5 0.38 μB. The magnetic atoms are taken to be those of Cr, Ni1 and Ni2.", "The spins lie in the plane at right angles to c. Along c they cost 0.081 meV per magnetic atom more, so K = −0.228 MJ/m³, to within about 0.036 from the k-points and how they are summed.", "In meV per magnetic atom, the energy along a less that along c is made of −0.0247 from spin–orbit coupling in second variation with smearing, −0.0251 from removing the smearing and −0.0308 from the dipolar fields between the atoms (without a sample's shape). Half the change in each element's spin–orbit energy is Cr +0.0019, Ni +0.0200, Pd −0.0473. That splits what two elements cause together equally between them, and would add up to the first part if second order were exact. The shares leave out what removing the smearing adds, so they are at best a rough guide to which element causes the anisotropy.", "Orbital moments are means over a site's atoms, projected on orthogonalised (Löwdin) atomic orbitals, in second variation, and positive where parallel to the atom's spin.", "The anisotropy field 2|K|/M would be 3.74 T, but no field, magnetic hardness or energy product is given as a value where μ₀M is under 0.2 T.", "The dipolar part is summed over the spin density of the run without spin–orbit coupling. It leaves out each atom's field on itself, taking an atom to be all the points that lie nearest to it.", "In its projected form, r²SCAN sees the spin density only along the direction that is being tested, so a tilt of the spins away from that direction has no exchange field.", "By the DFT code's own check, the state without spin–orbit coupling may be unstable. No lower one was sought, and it could have another anisotropy.", "The finest k-mesh has 5,400 points. The directions' energies are summed on it by tetrahedra, which have no smearing but converge more slowly with the k-mesh. The density, the spin and orbital moments and the elements' shares have a Gaussian smearing of 0.1 eV. The PAW data and the cutoff, of 528 eV, are the defaults of the DFT code."]}, "run_times": {"this_property": ["r²SCAN single point (16 atoms, 200 k-points, spin-polarised): 34 s on 8 vCPUs (Intel Xeon).", "NumPy and SciPy, dipolar sum over the spin density: 6 s on 8 vCPUs (Intel Xeon).", "r²SCAN single point with force-theorem magnetic anisotropy, continued from the converged state, 2 runs (16 atoms, 200 k-points, spin-polarised): 4.1 min (1,600-point k-mesh for the non-self-consistent bands) and 8.7 min (5,400-point k-mesh for the non-self-consistent bands) on 8 vCPUs (Intel Xeon).", "Together these used 1.8 vCPU-hours."]}}